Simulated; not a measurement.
{"formula": "Mg2ZnSeS2", "space_group": "Cmc2_1", "property": "band gap", "method": {"name": "HSE06, without phonons or spin–orbit coupling, but for the values that name the coupling", "program": "dft", "known_error": "In our tests on 150 semiconductors to which it gave 1 to 4 eV, HSE06 missed the measured gap by 0.3 eV on average, and was up to about 1 eV too narrow in ionic ones."}, "notes": ["In our tests on 16 gaps under 4 eV, HSE06 with the coupling was 0.2 eV narrower than measured on average, and it can be 1 eV narrower in an ionic crystal."], "structure": {"cell": {"a": 11.992, "b": 6.971, "c": 6.533}, "sites": [["Mg", "8b", 0.1706, 0.1626, 0], ["Zn", "4a", 0, 0.325, 0.4846], ["Se", "4a", 0, 0.3421, 0.8608], ["S", "8b", 0.163, 0.1692, 0.376]], "relaxed_in": "r²SCAN", "starting_structure": "a calculated one from the Alexandria database"}, "values": {"band_gap_eV": 3.81, "gap_type": "direct", "valence_top_at": "Γ", "conduction_bottom_at": "Γ", "least_direct_gap_eV": 3.81, "band_gap_with_spin_orbit_eV": 3.75}, "ground_state": {"method": "r²SCAN", "program": "dft", "energy_above_hull_meV_per_atom": 35, "band_gap_eV": 3.38, "magnetic_order": "none"}, "notes_on_the_results": {"notes": ["The gap with spin–orbit coupling is HSE06's, less the 0.06 eV that the coupling takes from the gap in r²SCAN on this structure."]}, "run_times": {"this_property": ["HSE06 single point (12 atoms, 3×3×3 k-mesh): 20 s on 16 vCPUs (AMD EPYC).", "r²SCAN+SOC single point with band energies (12 atoms, 36 k-points, with a search for the band edges): 2.1 min on 16 vCPUs (AMD EPYC).", "Together these used 39 vCPU-minutes.", "Of these, the runs added for a study of the band edges with spin–orbit coupling used 34 vCPU-minutes."]}}